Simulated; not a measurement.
{"formula": "Ce2Ni3BeSi4", "space_group": "P-4m2", "property": "relaxed structure and formation energy", "method": {"name": "r²SCAN", "program": "dft", "known_error": "On alloys and other crystals with few anions or none in our tests, it missed measured formation enthalpies by 0.05 eV per atom and volumes by 1.5% on average. Its competing phases and elements may have used any of our builds. Put on one zero, their energies agreed within 0.13 meV per atom in nine of ten, but about one magnetic run in fifty ended in another state."}, "notes": ["A learned potential took the relaxation's first steps, and DFT finished it. No distortion of lower symmetry was looked for, except any that an order of spins or orbitals brings, so the crystal may be unstable against one.", "The hull is built from a list of measured and predicted phases of these elements, in the same method. Most of those were relaxed by a learned potential and then loosely by DFT, which in a few left the potential's cell as it was.", "In our tests the cohesive energies of 22 transition metals missed by 0.4 eV per atom on average, and a compound carries its elements' errors in proportion.", "The states at the Fermi level are averaged over about 0.1 eV.", "A label such as Ni1 counts that element's sites, in the structure's order.", "The formation energy is relative to fcc Ce, ferromagnetic fcc Ni, hcp Be and diamond Si.", "Our list of phases has no other structure of this formula, so none was compared.", "r²SCAN leaves the 4f electron of trivalent Ce at the Fermi level, which can make an insulator a metal. A partly filled 4f shell has several states in r²SCAN, and a calculation can end in one that is up to 0.1 eV per atom above the lowest."], "values": {"formation_energy_eV_per_atom": -0.757, "energy_above_hull_meV_per_atom": 11, "cohesive_energy_eV_per_atom": 5.19, "band_gap_eV": 0.0, "states_at_fermi_level_per_eV_per_atom": 0.51, "unenhanced_sommerfeld_coefficient_mJ_per_K2_per_mol_of_atoms": 1.21, "density_g_per_cm3": 6.37, "volume_Å3_per_atom": 15.05, "magnetic_order": "none", "dimensions_of_bonding": 3, "is_polar": false, "nearest_neighbours_Å": {"Ni–Si": 2.31, "Be–Si": 2.34, "Ce–Si": 3.03}, "neighbours": {"Ce": "8 Si (4 at 3.03 and 4 at 3.11 Å), 6 Ni (4 at 3.07 and 2 at 3.08 Å) and 2 Be at 3.08 Å [1 more Si at 3.58 Å]", "Ni1": "4 Si at 2.34 Å, 4 Be at 2.82 Å and 4 Ce at 3.08 Å", "Ni2": "5 Si (4 at 2.31 and 1 at 2.34 Å) and 4 Ce at 3.07 Å", "Be": "4 Si at 2.34 Å, 4 Ni at 2.82 Å and 4 Ce at 3.08 Å", "Si1 and Si2": "4 Ni at 2.31 Å, 4 Si at 2.82 Å and 4 Ce at 3.11 Å", "Si3": "3 Ni at 2.34 Å, 2 Be at 2.34 Å and 4 Ce at 3.03 Å [1 more Ce at 3.58 Å]"}, "shortest_distances_of_other_pairs_Å": {"Ni–Ni": 3.67, "Ce–Ce": 3.98, "Be–Be": 3.98}, "lowest_mixture_of_other_formulas": [{"formula": "CeNiSi2", "space_group": "Cmcm", "share_of_atoms": 0.8, "formation_energy_eV_per_atom": -0.845, "structure_is_from": "the Materials Project"}, {"formula": "NiBe", "space_group": "Pm-3m", "share_of_atoms": 0.2, "formation_energy_eV_per_atom": -0.462, "structure_is_from": "the Materials Project"}], "energy_above_that_mixture_meV_per_atom": 11}, "structure": {"cell": {"a": 3.984, "c": 9.482}, "sites": [["Ce", "2g", 0, 0.5, 0.2483], ["Ni", "1a", 0, 0, 0], ["Ni", "2g", 0, 0.5, 0.6238], ["Be", "1b", 0.5, 0.5, 0], ["Si", "1c", 0.5, 0.5, 0.5], ["Si", "1d", 0, 0, 0.5], ["Si", "2g", 0, 0.5, 0.8704]], "relaxed_in": "r²SCAN", "before_relaxation": {"source": "a calculated one from the Alexandria database", "space_group": "P-4m2", "cell": {"a": 4, "c": 9.529}, "sites": [["Ce", "2g", 0, 0.5, 0.2479], ["Ni", "1a", 0, 0, 0], ["Ni", "2g", 0, 0.5, 0.6246], ["Be", "1b", 0.5, 0.5, 0], ["Si", "1c", 0.5, 0.5, 0.5], ["Si", "1d", 0, 0, 0.5], ["Si", "2g", 0, 0.5, 0.8701]]}}, "notes_on_the_results": {"notes": ["No lower state came from starting with parallel or opposed spins. The first, coarse run had moments, which died in the relaxation."]}, "run_times": {"relaxation_and_ground_state": ["The learned potential PET-OMat, first guess at the structure, which DFT may not use (10 atoms): 6 s on 4 vCPUs (AMD EPYC).", "r²SCAN single point, 7 runs (10 atoms): from 10 s (64 k-points, spin-polarised) to 25 s (256 k-points, spin-polarised, light settings) on 4 vCPUs, summing to 2.0 min.", "r²SCAN single point, 4 runs (20 atoms, 128 k-points, spin-polarised, light settings): 12 to 40 s each on 16 vCPUs (Intel Xeon), summing to 2.0 min.", "r²SCAN relaxation, 2 runs (10 atoms, 256 k-points, spin-polarised, 5 steps): 14 to 17 s each on 16 vCPUs (Intel Xeon).", "r²SCAN single point with band energies (10 atoms, 294 k-points, bands at 156 k-points): 12 s on 16 vCPUs (Intel Xeon).", "Together these used 53 vCPU-minutes."]}}